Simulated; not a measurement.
{"formula": "VPd3Au12", "space_group": "P4/mmm", "property": "Bader charges", "method": {"name": "r²SCAN, with Bader's analysis of the density", "program": "our DFT code", "known_error": "In our tests on over 100 crystals, our DFT code's and VASP's mean charges of an element differed by 0.01 e in the median, and by about 0.3 e at most, in perchlorates, where our DFT code's match a calculation with all the electrons."}, "notes": ["Sites are numbered by element in the order of the structure's list, and are given only where an element's atoms differ by 0.05 e or more.", "A Bader charge is not an oxidation state: in a salt it's usually smaller, and in an alloy it also counts how the atoms share the space.", "Our own script averages the atoms' charges, and gives any maximum of the density on a bond between two like atoms of a non-metal or metalloid to those atoms.", "Electrons between the atoms, as in an electride, count as an atom's unless the density has a maximum there.", "The values leave out spin–orbit coupling.", "The remaining notes are on the crystal's structure and ground state.", "r²SCAN can give a metal moments that are too large, or that the real one lacks, and can choose the wrong order."], "values": {"mean_charges_e": {"V": 1.26, "Pd": 0.06, "Au": -0.12}, "charges_of_unlike_sites_e": {"Au1": -0.35, "Au2": -0.02, "Au3": -0.04, "Au4": -0.23, "Au5": -0.03}, "mean_basin_volumes_Å3": {"V": 10.8, "Pd": 15.4, "Au": 17.7}}, "structure": {"cell": {"a": 4.085, "c": 16.179}, "sites": [["V", "1a", 0, 0, 0], ["Pd", "1b", 0, 0, 0.5], ["Pd", "2g", 0, 0, 0.2506], ["Au", "1c", 0.5, 0.5, 0], ["Au", "1d", 0.5, 0.5, 0.5], ["Au", "2h", 0.5, 0.5, 0.2508], ["Au", "4i", 0, 0.5, 0.1245], ["Au", "4i", 0, 0.5, 0.3754]], "relaxed_in": "r²SCAN", "starting_structure": "a calculated one from the Alexandria database"}, "ground_state": {"method": "r²SCAN", "program": "our DFT code", "energy_above_hull_meV_per_atom": 28, "magnetic_order": "antiferromagnetic"}, "run_times": {"this_property": ["Our DFT code, r²SCAN single point with Bader charges (32 atoms, 294 k-points, spin-polarised): 9.1 min on 16 vCPUs (Intel Xeon)."]}}